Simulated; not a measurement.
{"formula": "GdTiO3", "space_group": "Pnma", "property": "electric field gradients and quadrupole couplings", "method": {"name": "r²SCAN+U (U = 1.4 eV on Ti)", "program": "dft", "known_error": "In our tests on 74 crystals, none a known magnet or with a U, 83 quadrupole couplings lay typically 10% from the measured ones, but small ones can be far off, and in four salts with nearly degenerate d orbitals Fe's Mössbauer splittings were mostly 1.6 to 3 times too large."}, "notes": ["The gradients are for atoms at rest. Vzz is the tensor's principal value of largest size. A coupling is the size of eQVzz/h, for the isotope's tabulated quadrupole moment Q (Stone, IAEA, INDC(NDS)-0833, 2021). A site's number counts its element's sites in the structure's order.", "Spin–orbit coupling is left out, which can move the gradients at and beside Gd. In our tests it moved some heavy elements' by next to nothing, and Bi's in Bi₂Se₃ by over half.", "The gradient at Gd is less sure than the known error says: in our tests on three metals, Gd's was 0.4 to 1.6 times the measured one.", "The gradients are those of the magnetic state, whose order, uneven filling of the orbitals or slight distortion can give a site a gradient or an asymmetry that the structure's symmetry forbids. Where it makes a site's atoms differ, the largest is given. An NQR line leaves out the hyperfine field of that order, which would split it.", "The remaining notes are on the crystal's structure and ground state.", "In our tests on oxides, the gap in r²SCAN with a U missed measured ones by 0.5 eV on average, and was about as often too wide as too narrow.", "r²SCAN+U can choose the wrong magnetic order, or give one to a crystal that really has none."], "caution": "The crystal's structure or ground state is in some doubt; see the notes after the results.", "structure": {"cell": {"a": 5.745, "b": 7.659, "c": 5.391}, "sites": [["Gd", "4c", 0.0733, 0.25, 0.478], ["Ti", "4a", 0, 0, 0], ["O", "4c", 0.4644, 0.25, 0.6156], ["O", "8d", 0.1921, 0.5551, 0.6934]], "relaxed_in": "r²SCAN+U (U = 1.4 eV on Ti)", "starting_structure": "a calculated one from the Materials Project"}, "values": {"sites": {"Gd": {"Vzz_1e21_V_per_m2": -12.9, "asymmetry": 0.3, "isotope": "155Gd", "quadrupole_coupling_size_MHz": 395, "highest_NQR_line_MHz": 201}, "Ti": {"Vzz_1e21_V_per_m2": 6.58, "asymmetry": 0.7, "Vzz_axis": "at 42° to its shortest bond (to O)", "isotope": "49Ti", "quadrupole_coupling_size_MHz": 39.3, "highest_NQR_line_MHz": 7.98}, "O1": {"Vzz_1e21_V_per_m2": -1.46, "asymmetry": 0.28, "isotope": "17O", "quadrupole_coupling_size_MHz": 0.904, "highest_NQR_line_MHz": 0.267}, "O2": {"Vzz_1e21_V_per_m2": -1.96, "asymmetry": 0.41, "isotope": "17O", "quadrupole_coupling_size_MHz": 1.22, "highest_NQR_line_MHz": 0.354}}}, "ground_state": {"method": "r²SCAN+U", "program": "dft", "energy_above_hull_meV_per_atom": 0, "magnetic_order": "ferrimagnetic"}, "notes_on_the_results": {"notes": ["The remaining notes are on the crystal's structure and ground state.", "The lowest calculated mixture of competing phases rests on the fitted energy of Ti, with which that metal's compounds are usually off by 0.1 eV for each of its atoms, and seldom by over 0.3. Alloys and other metal-rich compounds of Ti are left out in r²SCAN+U, and one of them might lower the mixture.", "The electrons with a U may settle in several states, and this is the lowest that a search found in this cell."]}, "run_times": {"this_property": ["r²SCAN+U single point with electric field gradients (20 atoms, 180 k-points, spin-polarised): 77 s on 16 vCPUs (Intel Xeon)."]}}